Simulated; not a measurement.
{"formula": "NaTcF5", "space_group": "C2/c", "property": "Bader charges", "method": {"name": "r²SCAN, with Bader's analysis of the density", "program": "our DFT code", "known_error": "In our tests on over 100 crystals, our DFT code's and VASP's mean charges of an element differed by 0.01 e in the median, and by about 0.3 e at most, in perchlorates, where our DFT code's match a calculation with all the electrons."}, "notes": ["A Bader charge is not an oxidation state: in a salt it's usually smaller, and in an alloy it also counts how the atoms share the space.", "Our own script averages the atoms' charges, and gives any maximum of the density on a bond between two like atoms of a non-metal or metalloid to those atoms.", "The remaining notes are on the crystal's structure and ground state.", "r²SCAN can choose the wrong magnetic order, or give one to a crystal that really has none."], "caution": "The crystal's structure or ground state is in some doubt; see the notes after the results.", "values": {"mean_charges_e": {"Na": 0.92, "Tc": 2.44, "F": -0.67}, "mean_basin_volumes_Å3": {"Na": 8.4, "Tc": 10.6, "F": 16.7}}, "structure": {"cell": {"a": 9.079, "b": 6.619, "c": 7.741, "beta": 115.23}, "sites": [["Na", "4e", 0, 0.4755, 0.25], ["Tc", "4a", 0, 0, 0], ["F", "4e", 0, 0.0711, 0.25], ["F", "8f", 0.0215, 0.2858, 0.9733], ["F", "8f", 0.2308, 0.0321, 0.6218]], "relaxed_in": "r²SCAN", "starting_structure": "a calculated one from the Alexandria database"}, "ground_state": {"method": "r²SCAN", "program": "our DFT code", "energy_above_hull_meV_per_atom": 14, "magnetic_order": "antiferromagnetic"}, "notes_on_the_results": {"notes": ["The basins leave out 3% of the cell, where the density is under 0.001 electrons per bohr³.", "The remaining notes are on the crystal's structure and ground state.", "Without a U, the gap in r²SCAN of a compound with moments on an open d shell can be several times too narrow."]}, "run_times": {"this_property": ["Our DFT code, r²SCAN single point with Bader charges (14 atoms, 192 k-points, spin-polarised): 41 s on 16 vCPUs (Intel Xeon)."]}}